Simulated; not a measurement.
{"formula": "SnTe", "space_group": "Fm-3m", "property": "the electronic and static permittivities, Born charges and optical vibrations at Γ", "method": {"name": "the dielectric response, starting from the crystal as relaxed in B3LYP", "program": "our DFT code", "as_run": ["Our DFT code calculated the response to a field and the vibrations at Γ by perturbation theory in B3LYP, for the relaxed crystal."], "in_general": "Perturbation theory gives the electronic permittivity and, except in most magnets, the Born charges. Where it can't take the ground state's functional, another stands in. Harmonic vibrations give the ions' part. Against measurements, r²SCAN's electronic permittivity was typically 5% off (HSE06's 2%), at worst 31% high or 66% low, and the top frequency 3%. Across 120 crystals, r²SCAN's static permittivity was typically 4% off below 20, and 21% above. Our DFT code gives the electrons' response and force constants. A repeat uses VASP. Our own scripts take slopes where runs give only forces or Berry phases, impose symmetry and sum rules, find the modes, and apply Gonze and Lee's formulas."}, "notes": ["Our DFT code calculated the response to a field and the vibrations at Γ by perturbation theory in B3LYP, for the relaxed crystal."], "caution": "Some of these results are doubtful; see the notes after them.", "values": {"electronic_permittivity": null, "static_permittivity": null, "refractive_index": null, "birefringence": null, "lowest_optical_vibration_at_Γ_in_cm⁻¹": null, "highest_vibration_at_Γ_without_the_longitudinal_shift_in_cm⁻¹": null, "highest_vibration_at_Γ_with_the_longitudinal_shift_in_cm⁻¹": null}, "structure": {"cell": {"a": 6.532}, "sites": [["Sn", "4a", 0, 0, 0], ["Te", "4b", 0.5, 0.5, 0.5]], "relaxed_in": "B3LYP", "starting_structure": "a measured one from the Crystallography Open Database"}, "notes_on_the_results": {"notes": ["This tool's values are printed only as calculated, and are too unsure to count as results. The response to a field didn't converge with the k-points of our usual mesh, nor with those of a finer one.", "Electronic permittivity ε∞, with the ions held: 27.20. Well below the gap and above the vibrations, the mean gives a refractive index of 5.216.", "Born charges in e, as means over directions: Sn +7.15, Te −7.15.", "The static permittivity is too unsure to count as a result. A vibration at Γ is imaginary, at 79i cm⁻¹, so in B3LYP the crystal would distort, unless zero-point motion or heat holds it. The ions' response holds only at a minimum. Moving the atoms along the vibration at 79i cm⁻¹ would lower the space group to I4mm, R3m or Imm2, or further, depending on how its components are combined. From the electrons and the real vibrations alone, the static permittivity would be 27.2.", "Optical vibrations at Γ, without the longitudinal shift, in cm⁻¹: 79i* (×3). Those marked * are infrared-active. With the field that a long polar wave brings, the highest frequency in any direction is 124 cm⁻¹."], "on_the_method": {"caveats": ["This tool's values are printed only as calculated, and are too unsure to count as results.", "The static permittivity is too unsure to count as a result. A vibration at Γ is imaginary, at 79i cm⁻¹, so in B3LYP the crystal would distort, unless zero-point motion or heat holds it."]}}, "run_times": {"this_calculation": ["Our DFT code, B3LYP DFPT Γ-point phonons with their ground state (2 atoms, 8×8×8 k-mesh): 51 s on 32 vCPUs (Intel Xeon).", "Our DFT code, B3LYP single point (2 atoms, 5×5×5 k-mesh): 12 s on 16 vCPUs (Intel Xeon).", "Our DFT code, B3LYP DFPT permittivity and Born charges with their ground state (2 atoms, 5×5×5 k-mesh): 22 s on 16 vCPUs (Intel Xeon).", "Our DFT code, B3LYP DFPT permittivity and Born charges with their ground state (2 atoms, 432 k-points): 25 s on 32 vCPUs (AMD EPYC).", "Together these used 50 vCPU-minutes."]}}